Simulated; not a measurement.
{"formula": "GeSe2", "space_group": "I-42d", "property": "a dopant's or impurity's charge states, levels and formation energy", "of": {"defect": "Ga on Ge's site"}, "series": ["Guests on Ge's site in GeSe2 (I-42d)", "Ga on Ge's site in different crystals"], "results": {"r²SCAN+rVV10": {"method": {"name": "r²SCAN+rVV10 supercell at one k-point, searched from several starting structures in PBEsol, corrected for its size, and set against HSE06's band edges, with the energies of the states that are stable or nearly so from a larger supercell of 96 atoms", "program": "VASP 6.6.1 for the supercells and the alignment of the band edges, and our DFT code for the host's permittivities, gap in HSE06 and competing phases, with our own scripts for the search, the relaxations and the size correction", "known_error": "As it's run here, 23 levels of single acceptors were 0.20 eV from measured ones on average, or 48% of their mean depth, and mostly too deep. It gave no value for 1 more, which may be the harder ones. The tests of the method as it's run here weren't blind: the calculation, and our rules for which values count, were refined after results on those cases had been seen, though nothing was fitted to them. With earlier builds and no larger supercell, a blind test missed our pass mark on 15 acceptors, whose depths were 0.20 eV from measured ones on average (75% of the mean depth), and mostly too large. Localised holes have come out as much as 0.8 eV too deep, which for Zn in Ga₂O₃ was 108% of the measured depth. Formation energies were checked only for 8 interstitial 3d metals in Si, and were 0.43 eV (16%) from measured ones on average, and mostly too low.", "formation_energies": "They are VASP's, all lowered by 0.02 eV, which is our DFT code's difference from it on single points at a charge of −1, each with its own elements. That is because VASP's PAW files here are lighter."}, "values": {"host_band_gap_in_HSE06_eV": 2.38, "stable_charges": [1, 0, -1], "transition_levels": [{"charges": "+1/0", "above_valence_band_eV": null, "below_conduction_band_eV": null}, {"charges": "0/-1", "rests_on": "the carrier's orbital in the distorted cell without it, which avoids self-interaction", "above_valence_band_eV": 0.42, "below_conduction_band_eV": 1.96, "kind": "hole localised at the defect"}], "formation_energy_with_fermi_level_at_valence_band_top_eV": {"+1": 0.81, "0": 0.85, "-1": 1.27}, "formation_energy_with_fermi_level_in_mid_gap_eV": 0.08, "growth_for_these_energies": {"favours_the_defect": "most", "chemical_potentials_from_elements_at_0_K_eV": {"Ga": -1.74, "Ge": -0.9}, "in_equilibrium_with": ["elemental Se", "solid Ga₂Se₃ from the Materials Project"]}, "unpaired_electrons": {"+1": 0, "0": 1, "-1": 0}}, "bader_charges": {"method": "Bader's partition of r²SCAN+rVV10's density in our DFT code, on VASP's structures and spins, in units of e. They are usually much smaller than formal charges.", "by_the_cell's_charge": {"+1": {"guest": 1.03, "atom_that_it_replaces": 1.01, "nearest_neighbours": [{"element": "Se", "count": 4, "mean_charge": -0.4, "in_the_perfect_crystal": -0.5}]}, "−1": {"guest": 1.06, "atom_that_it_replaces": 1.01, "nearest_neighbours": [{"element": "Se", "count": 4, "mean_charge": -0.62, "in_the_perfect_crystal": -0.5}]}}}, "second_code": {"method": "Our DFT code repeated the stable states in r²SCAN+rVV10 as single points on VASP's structures and spins, with its own PAW files and its own energies of the elements. It then searched each for a lower electronic state, with the spin free and the atoms held. The structures, the band edges, any change in a larger supercell and any hydrogen-like estimate are taken from the first calculation, so those aren't checked. For a localised carrier only the closed shell at its structure was repeated, since its energy is taken from that.", "levels_above_valence_band": {"(0/−1)": {"VASP_eV": 0.42, "dft_eV": 0.4, "difference_as_percent_of_the_gap": -0.5}}, "formation_energy_from_the_elements_in_mid_gap": {"VASP_eV": -0.74, "dft_eV": -0.76, "difference_as_percent": -2.3}, "search_by_charge": {"+1": "It found no state more than 0.05 eV lower.", "−1": "It found no state more than 0.05 eV lower."}}}, "HSE06": {"method": {"name": "HSE06 supercell at one k-point, with the atoms relaxed from where r²SCAN+rVV10 left them after a search in PBEsol, and corrected for its size, with r²SCAN+rVV10's changes of energy in a larger supercell of 96 atoms", "program": "Our DFT code, after the semilocal runs in VASP 6.6.1, with our own scripts for the search, the relaxations and the size correction", "known_error": "As it's run here, 22 levels of single acceptors were 0.12 eV from measured ones on average, or 29% of their mean depth. It gave no value for 2 more, which may be the harder ones. The tests of the method as it's run here weren't blind: the calculation, and our rules for which values count, were refined after results on those cases had been seen, though nothing was fitted to them. It usually binds a localised hole less deeply than the study in r²SCAN does."}, "values": {"host_band_gap_eV": 2.45, "stable_charges": [1, -1], "transition_levels": [{"charges": "+1/-1", "above_valence_band_eV": 0.35, "below_conduction_band_eV": 2.1}]}}, "DD-RSH-CAM": {"method": {"name": "DD-RSH-CAM supercell at one k-point, with the atoms relaxed from where r²SCAN+rVV10 left them after a search in PBEsol, and corrected for its size, with r²SCAN+rVV10's changes of energy in a larger supercell of 96 atoms", "program": "Our DFT code, after the semilocal runs in VASP 6.6.1, with our own scripts for the search, the relaxations and the size correction", "known_error": "As it's run here, 20 levels of single acceptors were 0.53 eV from measured ones on average, or 122% of their mean depth, and mostly too deep. We count that as a miss. It gave no value for 4 more, which may be the harder ones. The tests of the method as it's run here weren't blind: the calculation, and our rules for which values count, were refined after results on those cases had been seen, though nothing was fitted to them. Localised holes have come out over 1 eV too deep, which for Li in MgO is over 150% of the measured depth."}, "values": {"host_band_gap_eV": 2.85, "stable_charges": [1, -1], "transition_levels": [{"charges": "+1/-1", "above_valence_band_eV": 0.53, "below_conduction_band_eV": 2.33}]}}}, "agreement": "The functionals r²SCAN+rVV10, HSE06 and DD-RSH-CAM agree that this defect can turn positive (a donor level) or negative (an acceptor level), but not on its charges: in r²SCAN+rVV10 it is stable at a charge of +1, 0 and −1; in HSE06 and DD-RSH-CAM at +1 and −1. A level counts here however deep it is, and needn't dope the crystal. The one level that can be compared is (+1/−1): HSE06 and DD-RSH-CAM put it 14% and 19% of the way up their gaps, and differ by 5% of the gap. Levels that aren't settled in r²SCAN+rVV10 are left out of this comparison, and may differ more. These results aren't independent: the hybrids start from r²SCAN+rVV10's structures and spins, or from each other's, and try no other charge, and r²SCAN+rVV10 takes HSE06's band edges.", "formation_energy_from_the_elements_in_mid_gap": {"about": "The guest comes from its element at 0 K, and any atom that it replaces returns to its own, so no compound limits their chemical potentials. The Fermi level is in the middle of HSE06's gap, and each method has its own lowest charge there. The elements have r²SCAN's structures and magnetic orders in each method, but for weak moments and moves worth under 0.05 eV, and any change that r²SCAN found in a larger supercell is added in each. Unless it's noted otherwise, the r²SCAN and rev-vdW-DF2 values are VASP's, shifted by our DFT code's difference from it on single points in r²SCAN. The HSE06 value comes from the same code and supercells as its levels, with no dispersion forces. The rev-vdW-DF2 value comes from single points in VASP on r²SCAN's structures and spins, at each charge within 0.5 eV of the lowest in r²SCAN. HSE06's and rev-vdW-DF2's formation energies haven't been checked against measurements.", "r²SCAN+rVV10": {"program": "VASP, shifted towards our DFT code", "charge": -1, "energy_eV": -0.76}, "HSE06": {"program": "our DFT code", "charge": -1, "energy_eV": -0.71, "by_charge_with_fermi_level_at_valence_band_top_eV": {"+1": -0.18, "−1": 0.51}}, "rev-vdW-DF2": {"program": "VASP, shifted towards our DFT code", "charge": -1, "energy_eV": -0.53}, "agreement": {"on_the_sign": "they agree", "spread_eV": 0.23, "spread_as_percent_of_the_mean_size": 34}}, "explaining_quantities": {"about": "These are for the first supercell, and the charges that came out stable, except those whose energy is only an estimate. Each functional relaxes from the last one's structure, and stops once it's predicted to gain under 8 meV more (16 in r²SCAN, after its first step), so distances may be a few hundredths of an Å off its own minimum, or still the last one's. One k-point can split bonds that should be equal, by as much as 6% for a soft centre in a narrow gap, and so a splitting of that size doesn't show a real distortion. A guest's move off its site may be false too. Orbitals are Kohn–Sham ones at the supercell's one k-point, which misses the band edges, and count from that functional's own valence-band top with no correction for the cell's charge, so they aren't transition levels. The nearest atoms needn't all be bonded.", "host_band_edges_on_r²SCAN+rVV10's_structure_with_the_mean_potentials_aligned": {"r²SCAN+rVV10": {"valence_band_top_eV": 0.0, "conduction_band_bottom_eV": 1.8}, "HSE06": {"valence_band_top_eV": -0.28, "conduction_band_bottom_eV": 2.09}}, "host_static_permittivity_in_r²SCAN_principal_values": [9.4, 9.4, 10.5], "r²SCAN+rVV10": {"moments_and_shares": "within VASP's atomic spheres", "nearest_atoms_of_the_replaced_atom_Å": {"Se": [2.37, 2.37, 2.37, 2.37]}, "by_charge": {"+1": {"nearest_atoms_Å": {"Se": [2.3, 2.3, 2.51, 2.54]}, "guest_off_its_site_Å": 0.8, "largest_move_of_a_host_atom_Å": 0.88, "the_cell's_moment_μB": 0, "highest_filled_orbital": {"eV": -0.13, "percent_on_the_guest": 0}, "lowest_empty_orbital": {"eV": 1.37, "percent_on_the_guest": 1}}, "0": {"nearest_atoms_Å": {"Se": [2.38, 2.38, 2.42, 2.44]}, "guest_off_its_site_Å": 0.16, "largest_move_of_a_host_atom_Å": 0.21, "percent_of_the_trapped_carrier_on_the_guest": 1}, "-1": {"nearest_atoms_Å": {"Se": [2.4, 2.4, 2.4, 2.4]}, "guest_off_its_site_Å": 0.01, "largest_move_of_a_host_atom_Å": 0.07, "the_cell's_moment_μB": 0, "highest_filled_orbital": {"eV": -0.02, "percent_on_the_guest": 1}, "lowest_empty_orbital": {"eV": 2.15, "percent_on_the_guest": 0}}}}, "HSE06": {"moments_and_shares": "Hirshfeld's and Voronoi's, in our DFT code", "nearest_atoms_of_the_replaced_atom_Å": {"Se": [2.36, 2.36, 2.36, 2.36]}, "by_charge": {"+1": {"nearest_atoms_Å": {"Se": [2.3, 2.3, 2.52, 2.54]}, "guest_off_its_site_Å": 0.81, "largest_move_of_a_host_atom_Å": 0.86, "the_cell's_moment_μB": 0, "highest_filled_orbital": {"eV": -0.16, "percent_on_the_guest": 1}, "lowest_empty_orbital": {"eV": 2.13, "percent_on_the_guest": 1}}, "-1": {"nearest_atoms_Å": {"Se": [2.4, 2.4, 2.4, 2.4]}, "guest_off_its_site_Å": 0.01, "largest_move_of_a_host_atom_Å": 0.07, "the_cell's_moment_μB": 0, "highest_filled_orbital": {"eV": -0.03, "percent_on_the_guest": 1}, "lowest_empty_orbital": {"eV": 2.81, "percent_on_the_guest": 0}}}}, "DD-RSH-CAM": {"moments_and_shares": "Hirshfeld's and Voronoi's, in our DFT code", "nearest_atoms_of_the_replaced_atom_Å": {"Se": [2.36, 2.36, 2.36, 2.36]}, "by_charge": {"+1": {"nearest_atoms_Å": {"Se": [2.31, 2.31, 2.53, 2.54]}, "guest_off_its_site_Å": 0.81, "largest_move_of_a_host_atom_Å": 0.87, "the_cell's_moment_μB": 0, "highest_filled_orbital": {"eV": -0.16, "percent_on_the_guest": 1}, "lowest_empty_orbital": {"eV": 2.51, "percent_on_the_guest": 1}}, "-1": {"nearest_atoms_Å": {"Se": [2.41, 2.41, 2.41, 2.41]}, "guest_off_its_site_Å": 0.01, "largest_move_of_a_host_atom_Å": 0.06, "the_cell's_moment_μB": 0, "highest_filled_orbital": {"eV": -0.03, "percent_on_the_guest": 1}, "lowest_empty_orbital": {"eV": 3.23, "percent_on_the_guest": 0}}}}}, "structure": {"host": {"relaxed_in": "r²SCAN+rVV10", "relaxed_by": "our DFT code", "cell": {"a": 5.793, "c": 9.642}, "sites": [["Ge", "4a", 0, 0, 0], ["Se", "8d", 0.2477, 0.25, 0.125]], "starting_structure": "a calculated one from the Materials Project"}, "defect_in_r²SCAN+rVV10": {"supercell_vectors_Å": [[-11.586, 0.0, 0.0], [0.0, -11.586, 0.0], [-5.793, -5.793, 9.642]], "the_16_nearest_atoms_from_the_guest_by_charge_Å": {"+1": [["Se", -1.63, 1.49, -0.63], ["Se", 1.59, -1.51, -0.71], ["Se", 0.88, 0.77, 2.22], ["Se", -0.95, -0.85, 2.19], ["Ge", 3.03, 0.04, -1.75], ["Ge", -3.05, -0.04, -1.73], ["Se", 1.54, 1.43, -2.96], ["Se", -1.57, -1.45, -2.95], ["Ge", -0.22, 2.79, 3.25], ["Ge", 0.16, -2.83, 3.24], ["Se", 1.44, 4.31, -0.37], ["Se", 4.31, 1.45, -0.36], ["Se", -4.34, -1.47, -0.37], ["Se", -1.47, -4.35, -0.38], ["Se", -1.49, 4.27, 1.92], ["Se", 1.46, -4.3, 1.93]], "0": [["Se", 1.5, -1.48, -1.09], ["Se", -1.45, 1.53, -1.1], ["Se", -1.46, -1.34, 1.39], ["Se", 1.45, 1.28, 1.48], ["Ge", -2.88, 0.09, -2.26], ["Ge", 2.91, -0.03, -2.24], ["Ge", -0.06, -2.87, 2.5], ["Ge", 0.06, 2.89, 2.56], ["Se", -1.46, -1.42, -3.43], ["Se", 1.49, 1.44, -3.44], ["Se", 1.41, -1.43, 3.73], ["Se", -1.41, 1.47, 3.77], ["Se", -4.3, -1.36, -1.01], ["Se", 4.31, 1.45, -0.99], ["Se", -1.44, -4.35, -1.06], ["Se", -1.39, 4.3, 1.32]], "-1": [["Se", -1.46, 1.47, -1.21], ["Se", 1.47, 1.47, 1.21], ["Se", 1.48, -1.47, -1.2], ["Se", -1.47, -1.47, 1.2], ["Ge", -2.87, 0.05, -2.38], ["Ge", 0.05, 2.87, 2.4], ["Ge", -0.06, -2.88, 2.39], ["Ge", 2.88, -0.05, -2.38], ["Se", 1.46, 1.43, -3.58], ["Se", 1.44, -1.47, 3.58], ["Se", -1.46, -1.46, -3.58], ["Se", -1.44, 1.45, 3.59], ["Se", -1.42, 4.34, 1.23], ["Se", -4.34, -1.43, -1.22], ["Se", 4.35, 1.42, -1.22], ["Se", 1.44, 4.35, -1.21]]}}}, "notes": {"on all the methods": ["Charges from +1 to −1 were calculated, in a supercell of 48 atoms whose images lie 11.6 Å apart. There, at one mean-value k-point, away from Γ, VASP relaxed 33 defect structures with PBEsol, and then, with r²SCAN+rVV10, the best at each charge that the defect held. A relaxation stops, often at its first step in the second functional, once it is predicted to gain under 4 meV more in the first or 8 meV in the second (16 after its first step), and that gain is counted. One that runs out of steps may have up to 50 meV left. The size correction (after Kumagai and Oba) uses a static permittivity of 9.4 to 10.5 by axis. Of the structures in PBEsol, 20 began from random distortions, at charges of +1, 0 and −1, and four of these came to no usable end. Where PBEsol left other forms near the best there, the lowest few were relaxed in r²SCAN+rVV10 too. Last, two in PBEsol began from the best structure of a nearby charge. That stage found no clearly lower state that is counted.", "This Ga has no valence electron left to give once the defect's charge is −1, so at +1 the further holes are on the host's atoms.", "Only the nearest neighbours are listed, so longer bonds may be left out.", "Every value leaves out spin–orbit coupling, which in r²SCAN+rVV10 narrows the host's gap by 0.06 eV (4%).", "The host was relaxed with its symmetry kept. On a coarser k-mesh that both codes took, VASP's gap with the supercell's PAW files differs from our DFT code's in HSE06 by +0.000 eV (+0.0%), and in DD-RSH-CAM by −0.019 eV (−0.7%).", "DD-RSH-CAM's share of exact exchange comes from the electronic permittivity in r²SCAN, and wasn't made self-consistent. Fitted to the screening in the random-phase approximation on r²SCAN's bands, its inverse range is 1.19 Å⁻¹.", "The search can still miss a lower structure. In 91 settled defects of a random sample, twelve further random starting structures at each charge that they held lowered the least energy at some Fermi level by over 0.1 eV in 11, in r²SCAN's first supercell. The median of those falls was 0.4 eV (17% of the gap), and the largest 1.9 eV. Counting unstable charges too, 27 of 424 states fell by over 0.1 eV. This record's values include no such further random structures.", "To scale any error here, 0.1 eV is 4.2% of this crystal's gap in HSE06. The tests and other runs of ours that the methods' notes cite mostly used earlier builds of the programs."], "on r²SCAN+rVV10": ["Aligned by the mean electrostatic potential, HSE06's valence-band top lies 0.28 eV below r²SCAN+rVV10's, and its conduction-band bottom 0.29 eV above r²SCAN+rVV10's, whose gap is 1.80 eV with the supercell's settings. Unless it is said below, a deep level stays put while those edges move, so its depth changes by that edge's shift.", "With r²SCAN+rVV10, VASP also relaxed the states that are stable or nearly so in a larger supercell, of 96 atoms whose images lie 15.1 Å apart, and corrected them likewise. That changed their energies by −0.20 eV at +1, +0.04 eV at 0, −0.02 eV at 0 with the hole trapped and 0.00 eV at −1. The results include those changes, while the structures and the relaxation that follows a capture are the first cell's. Any other charge takes the change of the nearest one that was repeated without a trapped carrier. Counting from the valence-band top, the first cell alone gave (0/−1) at 0.40 eV.", "The level (+1/0) isn't settled, since if the localised hole comes out too deep, it comes out too near the valence band. The crossing (+1/−1) doesn't depend on that, and lies 0.23 eV above the valence-band top. At the level (0/−1) the hole is localised on a pair of Se that were 4.16 Å apart. Its energy is taken from the orbital that it empties, in the distorted cell with that orbital filled, since r²SCAN would spread it out, and moves with the valence-band top from r²SCAN to HSE06.", "At a charge of −1, it has 4 Se at 2.40 Å, where Ge had 4 Se at 2.37 Å. At a charge of +1, it has 4 Se at 2.30 to 2.54 Å, where Ge had 4 Se at 2.37 Å, and lies 0.8 Å off the site, and 2 Se atoms have moved 0.8 to 0.9 Å off their sites, and two Se have formed a bond of 2.45 Å. At a charge of 0 the defect has the localised hole. It is shared by two Se, which close from 4.16 to 3.92 Å and hold 37% and 22% of its orbital.", "The following capture's numbers are only for information, and aren't settled, since the carrier is loosely trapped, and in an earlier test in GaN such a one's emission came out 0.8 eV too low, or 23% of its gap. At a charge of 0 the defect can capture an electron from the conduction-band bottom, which frees 1.96 eV. The atoms then move, by 3.7 amu^½ Å in mass-weighted distance, and give 0.25 eV to phonons, so the emission peaks at 1.71 eV. Of that relaxation, 0.07 eV is the correction for the cell's size, mostly for the ions' polarisation beyond it. The motion and its forces are only those within the cell. By the forces that set off that motion, the phonons' mean energy is 22 meV, and so the Huang–Rhys factor is 11. That makes the band 0.17 eV wide at half its height in the cold, and 0.27 eV at 300 K. The two states' parabolas cross 3.0 eV up, which is the classical barrier to capture without light. Any error in HSE06's gap passes into these energies.", "These numbers aren't settled, and are only for information. Counted from the valence-band top, the runs put the level (+1/0) at 0.04 eV.", "With the Fermi level less than 1.11 eV below the conduction-band bottom its energy is below zero, so it would form until it had pushed the Fermi level back.", "In GaN, two holes that spread as far over their neighbours as this one still came out about 0.2 eV too deep, or 6% of its gap, in the larger supercell. The charge 0 is stable by only 0.19 eV, which is within this method's error, so it may not be stable at all.", "The chemical potentials rest on energies at 0 K in r²SCAN+rVV10, by our DFT code, of the elements, the host and any competing phases, each relaxed within its symmetry and searched for lower magnetic states in small cells. Those phases were picked from lists of known and predicted crystals by earlier calculations and learned potentials' estimates, so one may have been missed. Unmeasured cells that seem to be only the host with a little of the guest weren't counted."], "on HSE06": ["Our DFT code then relaxed the perfect cell and four of the defect's structures in HSE06, on the same lattice but without dispersion forces. The perfect cell's atoms moved by up to 0.02 Å, which gained 0.05 eV, and the defect's structures were given the same moves beforehand. The valence-band top and the gap of 2.44 eV are HSE06's by our DFT code for the crystal's own cell, whose atoms were relaxed likewise, but on a k-mesh and with its symmetry kept. That widened the gap by 0.07 eV.", "At each structure's end our DFT code searched for a lower electronic state, with the net spin free. The atoms were held in that search, so it can miss a state that is lower only once they have moved. For the states that count it found none more than 0.03 eV lower.", "With r²SCAN+rVV10, VASP also relaxed the states that are stable or nearly so in a larger supercell, of 96 atoms whose images lie 15.1 Å apart, and corrected them likewise. That changed their energies by −0.20 eV at +1, −0.02 eV at 0 and 0.00 eV at −1. HSE06 wasn't run in that cell, and its energies at those charges are given the same changes. Any other charge takes the change of the nearest one that was repeated without a trapped carrier. Where its own hole is spread and not trapped, that state takes the change of the one without it.", "As the Fermi level rises through the gap, the defect's charge goes from +1 to −1. (+1/−1) lies 0.35 eV above the valence-band top and 2.10 eV below the conduction-band bottom. It takes more than one electron at once (negative U), and there the charge 0 lies 0.11 eV higher.", "Counting from the valence-band top, the study from r²SCAN+rVV10's energies, in HSE06's gap of 2.38 eV on r²SCAN's structure, has (+1/0) unsettled at 0.04 eV; (0/−1) at 0.42 eV. That study's energy at a charge of 0 isn't plain r²SCAN's, whose self-interaction tends to spread a carrier. The trapped hole's energy is taken from its orbital, as calculated in the same structure without that carrier.", "At a charge of −1, it has 4 Se at 2.40 Å, where Ge had 4 Se at 2.36 Å. At a charge of +1, it has 4 Se at 2.30 to 2.54 Å, where Ge had 4 Se at 2.36 Å, and lies 0.8 Å off the site, and 2 Se atoms have moved 0.8 to 0.9 Å off their sites, and two Se have formed a bond of 2.42 Å.", "The defect's own relaxation in HSE06 gained 0.02 eV at +1, 0.01 eV at 0 and 0.01 eV at −1. With self-interaction taken out, the study in r²SCAN traps a hole 0.42 eV from the valence-band top, at a charge of 0. Methods can differ by half an eV or more on such a carrier, even on one structure.", "The following capture's numbers are only for information, and aren't settled, since one of its two states isn't counted as stable. At a charge of 0 the defect can capture an electron from the conduction-band bottom, which frees 2.21 eV. The atoms then move, by 3.9 amu^½ Å in mass-weighted distance, and give 0.27 eV to phonons, so the emission peaks at 1.94 eV. Of that relaxation, 0.07 eV is the correction for the cell's size, mostly for the ions' polarisation beyond it. The motion and its forces are only those within the cell. By the forces that set off that motion, the phonons' mean energy is 22 meV, and so the Huang–Rhys factor is 12. That makes the band 0.18 eV wide at half its height in the cold, and 0.29 eV at 300 K. The two states' parabolas cross 3.5 eV up, which is the classical barrier to capture without light. Any error in HSE06's gap passes into these energies. This capture is at the level (0/−1), 0.24 eV above the valence-band top and 2.21 eV below the conduction-band bottom. That isn't among the levels above, since the state at a charge of 0 misses being stable by 0.11 eV where it comes nearest. In that state, with one unpaired electron and 62% of the atoms' spin on two Se, it has 4 Se at 2.38 to 2.44 Å, where Ge had 4 Se at 2.36 Å.", "HSE06 often makes so wide a gap too narrow, by a few tenths of an eV or, in the widest, by over 2 eV, so levels may lie further from one edge or both than is given, and one just inside the true gap may be missed."], "on DD-RSH-CAM": ["Our DFT code then relaxed the perfect cell and four of the defect's structures in DD-RSH-CAM, on the same lattice but without dispersion forces. The perfect cell's atoms moved by up to 0.02 Å, which gained 0.07 eV, and the defect's structures were given the same moves beforehand. The valence-band top and the gap of 2.85 eV are DD-RSH-CAM's by our DFT code for the crystal's own cell, whose atoms were relaxed likewise, but on a k-mesh and with its symmetry kept. That widened the gap by 0.09 eV. DD-RSH-CAM's share of exact exchange falls from 100% at short range to 14% at long range, which is the inverse of the crystal's electronic permittivity, and is half way between at 0.4 Å.", "At each structure's end our DFT code searched for a lower electronic state, with the net spin free. The atoms were held in that search, so it can miss a state that is lower only once they have moved. For the states that count it found none more than 0.03 eV lower.", "With r²SCAN+rVV10, VASP also relaxed the states that are stable or nearly so in a larger supercell, of 96 atoms whose images lie 15.1 Å apart, and corrected them likewise. That changed their energies by −0.20 eV at +1, −0.02 eV at 0 and 0.00 eV at −1. DD-RSH-CAM wasn't run in that cell, and its energies at those charges are given the same changes. Any other charge takes the change of the nearest one that was repeated without a trapped carrier. Where its own hole is spread and not trapped, that state takes the change of the one without it.", "As the Fermi level rises through the gap, the defect's charge goes from +1 to −1. (+1/−1) lies 0.53 eV above the valence-band top and 2.33 eV below the conduction-band bottom. It takes more than one electron at once (negative U), and there the charge 0 lies 0.11 eV higher.", "Counting from the valence-band top, the study from r²SCAN+rVV10's energies, in HSE06's gap of 2.4 eV, has (+1/0) unsettled at 0.04 eV; (0/−1) at 0.42 eV. That puts (0/−1) 1.96 eV below HSE06's conduction-band bottom. That study's energy at a charge of 0 isn't plain r²SCAN's, whose self-interaction tends to spread a carrier. The trapped hole's energy is taken from its orbital, as calculated in the same structure without that carrier.", "At a charge of −1, it has 4 Se at 2.41 Å, where Ge had 4 Se at 2.36 Å. At a charge of +1, it has 4 Se at 2.31 to 2.54 Å, where Ge had 4 Se at 2.36 Å, and lies 0.8 Å off the site, and 2 Se atoms have moved 0.8 to 0.9 Å off their sites, and two Se have formed a bond of 2.41 Å.", "The defect's own relaxation in DD-RSH-CAM gained 0.01 eV at +1, 0.01 eV at 0 and 0.01 eV at −1. With self-interaction taken out, the study in r²SCAN traps a hole 0.42 eV from the valence-band top, at a charge of 0. Methods can differ by half an eV or more on such a carrier, even on one structure.", "The following capture's numbers are only for information, and aren't settled, since one of its two states isn't counted as stable. At a charge of 0 the defect can capture an electron from the conduction-band bottom, which frees 2.44 eV. The atoms then move, by 3.9 amu^½ Å in mass-weighted distance, and give 0.28 eV to phonons, so the emission peaks at 2.16 eV. Of that relaxation, 0.07 eV is the correction for the cell's size, mostly for the ions' polarisation beyond it. The motion and its forces are only those within the cell. By the forces that set off that motion, the phonons' mean energy is 22 meV, and so the Huang–Rhys factor is 13. That makes the band 0.19 eV wide at half its height in the cold, and 0.29 eV at 300 K. The two states' parabolas cross 4.1 eV up, which is the classical barrier to capture without light. Any error in DD-RSH-CAM's gap passes into these energies. This capture is at the level (0/−1), 0.41 eV above the valence-band top and 2.44 eV below the conduction-band bottom. That isn't among the levels above, since the state at a charge of 0 misses being stable by 0.11 eV where it comes nearest. In that state, with one unpaired electron and 65% of the atoms' spin on two Se, it has 4 Se at 2.38 to 2.45 Å, where Ge had 4 Se at 2.36 Å."]}, "run_times": ["HSE06 single point, with a search for lower states, in our DFT code, 2 runs (48 atoms): 111 to 182 s each on 8 vCPUs (AMD EPYC, Intel Xeon).", "HSE06 relaxation, with a search for lower states, in our DFT code, 5 runs (48 atoms): 115 to 1,712 s each on 8 vCPUs (AMD EPYC, Intel Xeon).", "HSE06 band edges of the host in our DFT code (6 atoms): 10 s on 16 vCPUs (AMD EPYC).", "HSE06 relaxation of the host's own cell in our DFT code (6 atoms): 11 s on 8 vCPUs (AMD EPYC).", "HSE06 band edges of the host in our DFT code (6 atoms): 81 s on 8 vCPUs (Intel Xeon).", "DD-RSH-CAM single point, with a search for lower states, in our DFT code, 2 runs (48 atoms): 163 to 235 s each on 8 vCPUs (AMD EPYC, Intel Xeon).", "DD-RSH-CAM relaxation, with a search for lower states, in our DFT code, 5 runs (48 atoms): 191 to 770 s each on 8 vCPUs (AMD EPYC, Intel Xeon).", "DD-RSH-CAM band edges of the host in our DFT code (6 atoms): 13 s on 16 vCPUs (AMD EPYC).", "DD-RSH-CAM relaxation of the host's own cell in our DFT code (6 atoms): 17 s on 8 vCPUs (AMD EPYC).", "DD-RSH-CAM band edges of the host in our DFT code (6 atoms): 32 s on 8 vCPUs (Intel Xeon).", "HSE06 single point of a reference in our DFT code, 2 runs (2 to 4 atoms): 16 to 23 s each on 8 vCPUs (AMD EPYC).", "r²SCAN+rVV10 single point, with a search for lower states, in our DFT code, 4 runs (48 atoms): 51 to 70 s each on 8 vCPUs (AMD EPYC).", "r²SCAN+rVV10 single point of a reference in our DFT code, 2 runs (2 to 4 atoms): 3 to 4 s each on 8 vCPUs (AMD EPYC)."]}